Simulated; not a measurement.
{"series": "Fluorite oxides with 1 Mg on cation sites and 1 anion vacancy, in a cell of 32 formula units, as a (111) film at 0% strain", "what_changes": "the host", "about": "These values are gathered from the members' own records, and the series may have further members that aren't given here. A pair of members is compared in the methods that have both. The methods disagree on it if two put it in opposite orders, each by more than any stated margin, and it's otherwise too close to tell if one is within that margin. Signs are counted likewise. A percentage is null where the mean size is within the margin. Agreement between methods doesn't show that they're right.", "quantities": [{"quantity": "the monoclinic (P2₁/c) phase's energy over that of the polar phase in the film's named orientation, in meV per formula unit", "methods_and_checks": ["DFT, from structures that the learned potential PET-MAD proposed. Each semilocal functional has its own relaxations, and any other method is a single point on those of r²SCAN+rVV10. A film is a bulk cell, strained from its own composition's stress-free polar phase. This phase takes its lowest orientation on that plane in r²SCAN+rVV10, while the polar one that it's set against isn't turned. The other methods mostly keep that orientation, which needn't be their lowest. The nearest checks against measurements follow, for r²SCAN+rVV10. The tetragonal phase's energy over the monoclinic's at 0 K, against the heats of that change in hot HfO2 and ZrO2: 28% too high on 2 values (mark 30%); the change is 98% off. This missed our marks. Whether the dopants with which one lab found a high remanent polarisation (Y, La, Sr, Ba, Nd, Sm and Er) favour polar over monoclinic HfO2, at 6.25%, more than those with a low one (Al, Ga, In, Mg, Co and Ni): 42 of 42 pairs go the right way. This met our marks. The order within either group wasn't tested. Which way HfO2's phases move with more Y, Sr, Ba, Mg or Ce, against experiment: 5 of 6 go the right way. This met our marks. The wrong one is Mg's."], "members": [{"member": "Hf0.5Zr0.5O2", "note": "Its own record lists a doubt. The cell that is listed as the monoclinic phase is strongly distorted, and lies 35% of the way to the tetragonal phase.", "r²SCAN": 28.6, "PBEsol": 37.3, "LDA": 57.9, "HSE06": 15.8}, {"member": "HfO2", "note": "A cell that was begun as the Pbcn phase ended nearest to the monoclinic one, 4.3 meV per formula unit lower in r²SCAN+rVV10, and isn't counted. Its own record lists a doubt. The cell that is listed as the monoclinic phase is strongly distorted, and lies 29% of the way to the tetragonal phase.", "r²SCAN": 23.7, "PBEsol": 34.2, "LDA": 55.6, "HSE06": 9.7}, {"member": "ZrO2", "note": "Its own record lists a doubt. The cell that is listed as the monoclinic phase is strongly distorted, and lies 40% of the way to the tetragonal phase. In LDA, the monoclinic phase relaxed to a structure nearer to the tetragonal phase.", "r²SCAN": 25.5, "PBEsol": 33.2, "HSE06": 16.8}]}, {"quantity": "the tetragonal (P4₂/nmc) phase's energy over that of the polar phase in the film's named orientation, in meV per formula unit", "methods_and_checks": ["DFT, from structures that the learned potential PET-MAD proposed. Each semilocal functional has its own relaxations, and any other method is a single point on those of r²SCAN+rVV10. A film is a bulk cell, strained from its own composition's stress-free polar phase. This phase takes its lowest orientation on that plane in r²SCAN+rVV10, while the polar one that it's set against isn't turned. The other methods mostly keep that orientation, which needn't be their lowest. The nearest checks against measurements follow, for r²SCAN+rVV10. The tetragonal phase's energy over the monoclinic's at 0 K, against the heats of that change in hot HfO2 and ZrO2: 28% too high on 2 values (mark 30%); the change is 98% off. This missed our marks. Whether the dopants with which one lab found a high remanent polarisation (Y, La, Sr, Ba, Nd, Sm and Er) favour polar over monoclinic HfO2, at 6.25%, more than those with a low one (Al, Ga, In, Mg, Co and Ni): 42 of 42 pairs go the right way. This met our marks. The order within either group wasn't tested. Which way HfO2's phases move with more Y, Sr, Ba, Mg or Ce, against experiment: 5 of 6 go the right way. This met our marks. The wrong one is Mg's."], "members": [{"member": "Hf0.5Zr0.5O2", "r²SCAN+rVV10": 38.2, "r²SCAN": 41.2, "PBEsol": 35.9, "LDA": 24.3, "HSE06": 39.8}, {"member": "HfO2", "note": "Its own record lists a doubt. The cell that is listed as tetragonal is so only on average. It has distorted with the cell's own period, and only 41% of the Hf and Zr that could have eight bonds keep them. An undistorted tetragonal phase would lie higher.", "r²SCAN+rVV10": 51.7, "r²SCAN": 51.9, "PBEsol": 46.2, "LDA": 42.4, "HSE06": 48.4}, {"member": "ZrO2", "r²SCAN+rVV10": 16.3, "r²SCAN": 21.0, "PBEsol": 16.0, "LDA": 0.3, "HSE06": 22.1}], "agreement": {"margin": 2.0, "all methods": {"on_each_member's_sign": {"agree": 2, "disagree": 0, "too_close_to_tell": 1}, "on_each_pair's_order": {"agree": 3, "disagree": 0}}, "r²SCAN against r²SCAN+rVV10": {"on_each_member's_sign": {"agree": 3, "disagree": 0}, "on_each_pair's_order": {"agree": 3, "disagree": 0}, "mean_difference": 2.63, "mean_absolute_difference_as_percent_of_the_mean_size": 7.4, "mean_absolute_difference_in_changes_between_members_as_percent_of_their_mean_size": 12.7}, "PBEsol against r²SCAN+rVV10": {"on_each_member's_sign": {"agree": 3, "disagree": 0}, "on_each_pair's_order": {"agree": 3, "disagree": 0}, "mean_difference": -2.7, "mean_absolute_difference_as_percent_of_the_mean_size": 7.6, "mean_absolute_difference_in_changes_between_members_as_percent_of_their_mean_size": 14.7}, "LDA against r²SCAN+rVV10": {"on_each_member's_sign": {"agree": 2, "disagree": 0, "too_close_to_tell": 1}, "on_each_pair's_order": {"agree": 3, "disagree": 0}, "mean_difference": -13.1, "mean_absolute_difference_as_percent_of_the_mean_size": 36.9, "mean_absolute_difference_in_changes_between_members_as_percent_of_their_mean_size": 18.9}, "HSE06 against r²SCAN+rVV10": {"on_each_member's_sign": {"agree": 3, "disagree": 0}, "on_each_pair's_order": {"agree": 3, "disagree": 0}, "mean_difference": 1.37, "mean_absolute_difference_as_percent_of_the_mean_size": 10.1, "mean_absolute_difference_in_changes_between_members_as_percent_of_their_mean_size": 25.7}}}, {"quantity": "the best-oriented polar phase's energy over that of the polar phase in the film's named orientation, in meV per formula unit", "methods_and_checks": ["DFT, from structures that the learned potential PET-MAD proposed. Each semilocal functional has its own relaxations, and any other method is a single point on those of r²SCAN+rVV10. A film is a bulk cell, strained from its own composition's stress-free polar phase. This phase takes its lowest orientation on that plane in r²SCAN+rVV10, while the polar one that it's set against isn't turned. The other methods mostly keep that orientation, which needn't be their lowest. The nearest checks against measurements follow, for r²SCAN+rVV10. The tetragonal phase's energy over the monoclinic's at 0 K, against the heats of that change in hot HfO2 and ZrO2: 28% too high on 2 values (mark 30%); the change is 98% off. This missed our marks. Whether the dopants with which one lab found a high remanent polarisation (Y, La, Sr, Ba, Nd, Sm and Er) favour polar over monoclinic HfO2, at 6.25%, more than those with a low one (Al, Ga, In, Mg, Co and Ni): 42 of 42 pairs go the right way. This met our marks. The order within either group wasn't tested. Which way HfO2's phases move with more Y, Sr, Ba, Mg or Ce, against experiment: 5 of 6 go the right way. This met our marks. The wrong one is Mg's."], "members": [{"member": "Hf0.5Zr0.5O2", "r²SCAN+rVV10": 0.0, "r²SCAN": 0.0, "PBEsol": 0.0, "LDA": 0.0, "HSE06": 0.0}, {"member": "HfO2", "r²SCAN+rVV10": 0.0, "r²SCAN": 0.0, "PBEsol": 0.0, "LDA": 0.0, "HSE06": 0.0}, {"member": "ZrO2", "r²SCAN+rVV10": 0.0, "r²SCAN": 0.0, "PBEsol": 0.0, "LDA": 0.0, "HSE06": 0.0}], "agreement": {"margin": 2.0, "all methods": {"on_each_member's_sign": {"agree": 0, "disagree": 0, "too_close_to_tell": 3}, "on_each_pair's_order": {"agree": 0, "disagree": 0, "too_close_to_tell": 3}}, "r²SCAN against r²SCAN+rVV10": {"on_each_member's_sign": {"agree": 0, "disagree": 0, "too_close_to_tell": 3}, "on_each_pair's_order": {"agree": 0, "disagree": 0, "too_close_to_tell": 3}, "mean_difference": 0.0, "mean_absolute_difference_as_percent_of_the_mean_size": null, "mean_absolute_difference_in_changes_between_members_as_percent_of_their_mean_size": null}, "PBEsol against r²SCAN+rVV10": {"on_each_member's_sign": {"agree": 0, "disagree": 0, "too_close_to_tell": 3}, "on_each_pair's_order": {"agree": 0, "disagree": 0, "too_close_to_tell": 3}, "mean_difference": 0.0, "mean_absolute_difference_as_percent_of_the_mean_size": null, "mean_absolute_difference_in_changes_between_members_as_percent_of_their_mean_size": null}, "LDA against r²SCAN+rVV10": {"on_each_member's_sign": {"agree": 0, "disagree": 0, "too_close_to_tell": 3}, "on_each_pair's_order": {"agree": 0, "disagree": 0, "too_close_to_tell": 3}, "mean_difference": 0.0, "mean_absolute_difference_as_percent_of_the_mean_size": null, "mean_absolute_difference_in_changes_between_members_as_percent_of_their_mean_size": null}, "HSE06 against r²SCAN+rVV10": {"on_each_member's_sign": {"agree": 0, "disagree": 0, "too_close_to_tell": 3}, "on_each_pair's_order": {"agree": 0, "disagree": 0, "too_close_to_tell": 3}, "mean_difference": 0.0, "mean_absolute_difference_as_percent_of_the_mean_size": null, "mean_absolute_difference_in_changes_between_members_as_percent_of_their_mean_size": null}}}, {"quantity": "the polar phase's gap, in eV", "methods_and_checks": ["DFT, from structures that the learned potential PET-MAD proposed. Each semilocal functional has its own relaxations, and any other method is a single point on those of r²SCAN+rVV10. A film is a bulk cell, strained from its own composition's stress-free polar phase. The gap counts a defect's level. The nearest checks against measurements follow. The HSE06 gap, against a film of Hf0.5Zr0.5O2: 6% too high on 1 value (mark 10%). This met our marks."], "members": [{"member": "Hf0.5Zr0.5O2", "r²SCAN+rVV10": 4.1, "r²SCAN": 4.17, "PBEsol": 3.67, "LDA": 3.65, "HSE06": 5.25}, {"member": "HfO2", "r²SCAN+rVV10": 4.19, "r²SCAN": 4.28, "PBEsol": 3.77, "LDA": 3.73, "HSE06": 5.37}, {"member": "ZrO2", "r²SCAN+rVV10": 4.0, "r²SCAN": 4.06, "PBEsol": 3.59, "LDA": 3.56, "HSE06": 5.14}], "agreement": {"margin": 0.03, "all methods": {"on_each_member's_sign": {"agree": 3, "disagree": 0}, "on_each_pair's_order": {"agree": 3, "disagree": 0}}, "r²SCAN against r²SCAN+rVV10": {"on_each_member's_sign": {"agree": 3, "disagree": 0}, "on_each_pair's_order": {"agree": 3, "disagree": 0}, "mean_difference": 0.0733, "mean_absolute_difference_as_percent_of_the_mean_size": 1.8, "mean_absolute_difference_in_changes_between_members_as_percent_of_their_mean_size": 15.8}, "PBEsol against r²SCAN+rVV10": {"on_each_member's_sign": {"agree": 3, "disagree": 0}, "on_each_pair's_order": {"agree": 3, "disagree": 0}, "mean_difference": -0.42, "mean_absolute_difference_as_percent_of_the_mean_size": 10.3, "mean_absolute_difference_in_changes_between_members_as_percent_of_their_mean_size": 10.5}, "LDA against r²SCAN+rVV10": {"on_each_member's_sign": {"agree": 3, "disagree": 0}, "on_each_pair's_order": {"agree": 3, "disagree": 0}, "mean_difference": -0.45, "mean_absolute_difference_as_percent_of_the_mean_size": 11.0, "mean_absolute_difference_in_changes_between_members_as_percent_of_their_mean_size": 10.5}, "HSE06 against r²SCAN+rVV10": {"on_each_member's_sign": {"agree": 3, "disagree": 0}, "on_each_pair's_order": {"agree": 3, "disagree": 0}, "mean_difference": 1.16, "mean_absolute_difference_as_percent_of_the_mean_size": 28.2, "mean_absolute_difference_in_changes_between_members_as_percent_of_their_mean_size": 21.1}}}, {"quantity": "the barrier to uniform reversal by the tetragonal structure, in meV per formula unit", "methods_and_checks": ["DFT, from structures that the learned potential PET-MAD proposed. Each semilocal functional has its own relaxations, and any other method is a single point on those of r²SCAN+rVV10. A film is a bulk cell, strained from its own composition's stress-free polar phase. A barrier is its top over the starting state, so it leaves out the larger climb from any lower structure on the way. Barriers have no measured values. The nearest checks against measurements follow, for r²SCAN+rVV10. The steepest slope of a uniform reversal's energy against its polarisation, on the route where it's least, against the coercive fields along c of (111) HfO2 films with Ce, Y or Zr: 7.7 times as large on 5 values (mark 50%). This missed our marks. Films switch by nuclei and moving walls."], "members": [{"member": "Hf0.5Zr0.5O2", "r²SCAN+rVV10": 49.0, "r²SCAN": 49.1, "PBEsol": 46.4, "LDA": 42.9, "HSE06": 46.9}, {"member": "HfO2", "r²SCAN+rVV10": 67.7, "r²SCAN": 66.1, "PBEsol": 62.5, "LDA": 62.7, "HSE06": 62.8}, {"member": "ZrO2", "r²SCAN+rVV10": 31.2, "r²SCAN": 31.2, "PBEsol": 30.5, "LDA": 26.5, "HSE06": 30.6}], "agreement": {"margin": 2.0, "all methods": {"on_each_member's_sign": {"agree": 3, "disagree": 0}, "on_each_pair's_order": {"agree": 3, "disagree": 0}}, "r²SCAN against r²SCAN+rVV10": {"on_each_member's_sign": {"agree": 3, "disagree": 0}, "on_each_pair's_order": {"agree": 3, "disagree": 0}, "mean_difference": -0.5, "mean_absolute_difference_as_percent_of_the_mean_size": 1.1, "mean_absolute_difference_in_changes_between_members_as_percent_of_their_mean_size": 4.7}, "PBEsol against r²SCAN+rVV10": {"on_each_member's_sign": {"agree": 3, "disagree": 0}, "on_each_pair's_order": {"agree": 3, "disagree": 0}, "mean_difference": -2.83, "mean_absolute_difference_as_percent_of_the_mean_size": 5.7, "mean_absolute_difference_in_changes_between_members_as_percent_of_their_mean_size": 12.3}, "LDA against r²SCAN+rVV10": {"on_each_member's_sign": {"agree": 3, "disagree": 0}, "on_each_pair's_order": {"agree": 3, "disagree": 0}, "mean_difference": -5.27, "mean_absolute_difference_as_percent_of_the_mean_size": 10.7, "mean_absolute_difference_in_changes_between_members_as_percent_of_their_mean_size": 3.8}, "HSE06 against r²SCAN+rVV10": {"on_each_member's_sign": {"agree": 3, "disagree": 0}, "on_each_pair's_order": {"agree": 3, "disagree": 0}, "mean_difference": -2.53, "mean_absolute_difference_as_percent_of_the_mean_size": 5.1, "mean_absolute_difference_in_changes_between_members_as_percent_of_their_mean_size": 11.8}}}, {"quantity": "the barrier to uniform reversal across the cation planes, in meV per formula unit", "methods_and_checks": ["DFT, from structures that the learned potential PET-MAD proposed. Each semilocal functional has its own relaxations, and any other method is a single point on those of r²SCAN+rVV10. A film is a bulk cell, strained from its own composition's stress-free polar phase. A barrier is its top over the starting state, so it leaves out the larger climb from any lower structure on the way. Barriers have no measured values. The nearest checks against measurements follow, for r²SCAN+rVV10. The steepest slope of a uniform reversal's energy against its polarisation, on the route where it's least, against the coercive fields along c of (111) HfO2 films with Ce, Y or Zr: 7.7 times as large on 5 values (mark 50%). This missed our marks. Films switch by nuclei and moving walls."], "members": [{"member": "Hf0.5Zr0.5O2", "r²SCAN+rVV10": 146.0, "r²SCAN": 156.7, "PBEsol": 147.8, "LDA": 147.0, "HSE06": 172.2}, {"member": "HfO2", "r²SCAN+rVV10": 162.1, "r²SCAN": 173.0, "PBEsol": 162.6, "LDA": 161.2, "HSE06": 187.0}, {"member": "ZrO2", "r²SCAN+rVV10": 127.7, "r²SCAN": 138.2, "PBEsol": 131.5, "LDA": 130.5, "HSE06": 156.7}], "agreement": {"margin": 2.0, "all methods": {"on_each_member's_sign": {"agree": 3, "disagree": 0}, "on_each_pair's_order": {"agree": 3, "disagree": 0}}, "r²SCAN against r²SCAN+rVV10": {"on_each_member's_sign": {"agree": 3, "disagree": 0}, "on_each_pair's_order": {"agree": 3, "disagree": 0}, "mean_difference": 10.7, "mean_absolute_difference_as_percent_of_the_mean_size": 7.4, "mean_absolute_difference_in_changes_between_members_as_percent_of_their_mean_size": 1.2}, "PBEsol against r²SCAN+rVV10": {"on_each_member's_sign": {"agree": 3, "disagree": 0}, "on_each_pair's_order": {"agree": 3, "disagree": 0}, "mean_difference": 2.03, "mean_absolute_difference_as_percent_of_the_mean_size": 1.4, "mean_absolute_difference_in_changes_between_members_as_percent_of_their_mean_size": 9.6}, "LDA against r²SCAN+rVV10": {"on_each_member's_sign": {"agree": 3, "disagree": 0}, "on_each_pair's_order": {"agree": 3, "disagree": 0}, "mean_difference": 0.967, "mean_absolute_difference_as_percent_of_the_mean_size": 1.1, "mean_absolute_difference_in_changes_between_members_as_percent_of_their_mean_size": 10.8}, "HSE06 against r²SCAN+rVV10": {"on_each_member's_sign": {"agree": 3, "disagree": 0}, "on_each_pair's_order": {"agree": 3, "disagree": 0}, "mean_difference": 26.7, "mean_absolute_difference_as_percent_of_the_mean_size": 18.4, "mean_absolute_difference_in_changes_between_members_as_percent_of_their_mean_size": 11.9}}}, {"quantity": "the barrier on the lowest free path found, in meV per formula unit", "methods_and_checks": ["DFT, from structures that the learned potential PET-MAD proposed. Each semilocal functional has its own relaxations, and any other method is a single point on those of r²SCAN+rVV10. A film is a bulk cell, strained from its own composition's stress-free polar phase. A barrier is its top over the starting state, so it leaves out the larger climb from any lower structure on the way. On a free path the rows of atoms needn't reverse in step, so its barrier depends on the cell's size. The main method is r²SCAN+rVV10. The other methods have only the saddle that is highest in the main one. Barriers have no measured values. The nearest checks against measurements follow, for r²SCAN+rVV10. The steepest slope of a uniform reversal's energy against its polarisation, on the route where it's least, against the coercive fields along c of (111) HfO2 films with Ce, Y or Zr: 7.7 times as large on 5 values (mark 50%). This missed our marks. Films switch by nuclei and moving walls."], "members": [{"member": "Hf0.5Zr0.5O2", "note": "Its rows are in step at its top.", "r²SCAN+rVV10": 45.3, "r²SCAN": 46.1, "PBEsol": 43.1, "LDA": 38.3, "HSE06": 44.3}, {"member": "HfO2", "r²SCAN+rVV10": 46.3, "r²SCAN": 40.0, "PBEsol": 38.0, "LDA": 45.7, "HSE06": 36.1}, {"member": "ZrO2", "note": "Its rows are in step at its top.", "r²SCAN+rVV10": 28.6, "r²SCAN": 29.3, "PBEsol": 28.0, "LDA": 22.9, "HSE06": 29.3}], "agreement": {"margin": 2.0, "all methods": {"on_each_member's_sign": {"agree": 3, "disagree": 0}, "on_each_pair's_order": {"agree": 2, "disagree": 1}}, "r²SCAN against r²SCAN+rVV10": {"on_each_member's_sign": {"agree": 3, "disagree": 0}, "on_each_pair's_order": {"agree": 2, "disagree": 0, "too_close_to_tell": 1}, "mean_difference": -1.6, "mean_absolute_difference_as_percent_of_the_mean_size": 6.5, "mean_absolute_difference_in_changes_between_members_as_percent_of_their_mean_size": 40.1}, "PBEsol against r²SCAN+rVV10": {"on_each_member's_sign": {"agree": 3, "disagree": 0}, "on_each_pair's_order": {"agree": 2, "disagree": 0, "too_close_to_tell": 1}, "mean_difference": -3.7, "mean_absolute_difference_as_percent_of_the_mean_size": 9.2, "mean_absolute_difference_in_changes_between_members_as_percent_of_their_mean_size": 43.5}, "LDA against r²SCAN+rVV10": {"on_each_member's_sign": {"agree": 3, "disagree": 0}, "on_each_pair's_order": {"agree": 2, "disagree": 0, "too_close_to_tell": 1}, "mean_difference": -4.43, "mean_absolute_difference_as_percent_of_the_mean_size": 11.1, "mean_absolute_difference_in_changes_between_members_as_percent_of_their_mean_size": 36.2}, "HSE06 against r²SCAN+rVV10": {"on_each_member's_sign": {"agree": 3, "disagree": 0}, "on_each_pair's_order": {"agree": 2, "disagree": 0, "too_close_to_tell": 1}, "mean_difference": -3.5, "mean_absolute_difference_as_percent_of_the_mean_size": 9.9, "mean_absolute_difference_in_changes_between_members_as_percent_of_their_mean_size": 61.6}}}, {"quantity": "the polarisation that reverses by the tetragonal structure, in μC/cm²", "methods_and_checks": ["DFT, from structures that the learned potential PET-MAD proposed. Each semilocal functional has its own relaxations, and any other method is a single point on those of r²SCAN+rVV10. A film is a bulk cell, strained from its own composition's stress-free polar phase. The nearest checks against measurements follow, for r²SCAN+rVV10. The polarisation by the tetragonal route, against spontaneous ones inferred from Y-doped HfO2 films: 12% off on 3 values (mark 20%). This met our marks. That polarisation, against √3 times the remanent one of (111) HfO2 films with Ce, Y or Zr: 2.1 times as large on 5 values (mark 20%); the changes are 46% off; 2 of 2 go the right way. This missed our marks. A remanent value counts only the part of a film that is polar and switches."], "members": [{"member": "Hf0.5Zr0.5O2", "r²SCAN+rVV10": 49.5, "r²SCAN": 47.8, "PBEsol": 50.1, "LDA": 51.9}, {"member": "HfO2", "r²SCAN+rVV10": 50.1, "r²SCAN": 48.2, "PBEsol": 50.4, "LDA": 52.6}, {"member": "ZrO2", "r²SCAN+rVV10": 49.1, "r²SCAN": 47.2, "PBEsol": 49.9, "LDA": 51.5}], "agreement": {"margin": 0.3, "all methods": {"on_each_member's_sign": {"agree": 3, "disagree": 0}, "on_each_pair's_order": {"agree": 1, "disagree": 0, "too_close_to_tell": 2}}, "r²SCAN against r²SCAN+rVV10": {"on_each_member's_sign": {"agree": 3, "disagree": 0}, "on_each_pair's_order": {"agree": 3, "disagree": 0}, "mean_difference": -1.83, "mean_absolute_difference_as_percent_of_the_mean_size": 3.7, "mean_absolute_difference_in_changes_between_members_as_percent_of_their_mean_size": 20.0}, "PBEsol against r²SCAN+rVV10": {"on_each_member's_sign": {"agree": 3, "disagree": 0}, "on_each_pair's_order": {"agree": 1, "disagree": 0, "too_close_to_tell": 2}, "mean_difference": 0.567, "mean_absolute_difference_as_percent_of_the_mean_size": 1.1, "mean_absolute_difference_in_changes_between_members_as_percent_of_their_mean_size": 50.0}, "LDA against r²SCAN+rVV10": {"on_each_member's_sign": {"agree": 3, "disagree": 0}, "on_each_pair's_order": {"agree": 3, "disagree": 0}, "mean_difference": 2.43, "mean_absolute_difference_as_percent_of_the_mean_size": 4.9, "mean_absolute_difference_in_changes_between_members_as_percent_of_their_mean_size": 10.0}}}, {"quantity": "the polarisation that reverses across the cation planes, in μC/cm²", "methods_and_checks": ["DFT, from structures that the learned potential PET-MAD proposed. Each semilocal functional has its own relaxations, and any other method is a single point on those of r²SCAN+rVV10. A film is a bulk cell, strained from its own composition's stress-free polar phase. The nearest checks against measurements follow, for r²SCAN+rVV10. The polarisation by the tetragonal route, against spontaneous ones inferred from Y-doped HfO2 films: 12% off on 3 values (mark 20%). This met our marks. That polarisation, against √3 times the remanent one of (111) HfO2 films with Ce, Y or Zr: 2.1 times as large on 5 values (mark 20%); the changes are 46% off; 2 of 2 go the right way. This missed our marks. A remanent value counts only the part of a film that is polar and switches."], "members": [{"member": "Hf0.5Zr0.5O2", "r²SCAN+rVV10": 66.3, "r²SCAN": 67.6, "PBEsol": 66.0, "LDA": 66.0}, {"member": "HfO2", "r²SCAN+rVV10": 66.9, "r²SCAN": 68.0, "PBEsol": 66.6, "LDA": 66.3}, {"member": "ZrO2", "r²SCAN+rVV10": 65.6, "r²SCAN": 67.0, "PBEsol": 65.5, "LDA": 65.5}], "agreement": {"margin": 0.3, "all methods": {"on_each_member's_sign": {"agree": 3, "disagree": 0}, "on_each_pair's_order": {"agree": 2, "disagree": 0, "too_close_to_tell": 1}}, "r²SCAN against r²SCAN+rVV10": {"on_each_member's_sign": {"agree": 3, "disagree": 0}, "on_each_pair's_order": {"agree": 3, "disagree": 0}, "mean_difference": 1.27, "mean_absolute_difference_as_percent_of_the_mean_size": 1.9, "mean_absolute_difference_in_changes_between_members_as_percent_of_their_mean_size": 23.1}, "PBEsol against r²SCAN+rVV10": {"on_each_member's_sign": {"agree": 3, "disagree": 0}, "on_each_pair's_order": {"agree": 3, "disagree": 0}, "mean_difference": -0.233, "mean_absolute_difference_as_percent_of_the_mean_size": 0.4, "mean_absolute_difference_in_changes_between_members_as_percent_of_their_mean_size": 15.4}, "LDA against r²SCAN+rVV10": {"on_each_member's_sign": {"agree": 3, "disagree": 0}, "on_each_pair's_order": {"agree": 2, "disagree": 0, "too_close_to_tell": 1}, "mean_difference": -0.333, "mean_absolute_difference_as_percent_of_the_mean_size": 0.5, "mean_absolute_difference_in_changes_between_members_as_percent_of_their_mean_size": 38.5}}}]}